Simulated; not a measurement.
{"property": "core-level binding energies and their shifts (XPS)", "surface": "bare GaN(10-10)", "species": "AlCl3 (aluminium trichloride), adsorbed whole. Its Al is bonded to 1 Ga and 2 N of the surface; 2 of its Cl are each bonded to 1 Ga of the surface.", "structure_from": "r²SCAN+rVV10 in our DFT code relaxed it, after a search with a learned potential. It's the lowest structure found in which the adsorbate stays whole, but the search also met a lower product of a reaction. In that functional it lies at -3.46 eV from the clean slab and the free adsorbate.", "series": ["Core levels after adsorption of the methylaluminium chlorides on bare GaN(10-10), changing the number of Cl", "Core levels after adsorption of compounds of Al on bare GaN(10-10), changing the ligands", "Core levels after adsorption of AlCl3 on the bare nonpolar faces of hexagonal semiconductors, changing the compound", "Core levels after adsorption of AlCl3 on GaN(10-10), changing how the surface is ended"], "slab": "The slab was cut from the bulk crystal, with 4 bilayers and a bare, relaxed back. The lowest 2 are held. Here its cell has 48 Ga, 48 N, Al and 3 Cl in all, on 0.99 nm², which makes 1.01 of the added species per nm².", "definition": "A binding energy is the energy that takes one electron out of that atom's core shell, with the other electrons relaxed and the nuclei held, as in the main line of an X-ray photoelectron spectrum (XPS). It counts from the clean face's vacuum level, with the substrate's own lines held where they are on the clean face, as spectra are aligned in practice. A measured spectrum counts from the sample's Fermi level, and so lies several eV lower, so it's the distances between the lines here, the substrate's included, that compare with one. A shift is this line less the other, so that a positive one is a higher binding energy. Its initial-state part is the change in the depth of the shell's Kohn–Sham level without a hole, and its final-state part is the rest, which is negative where the hole is better screened. Satellites, multiplets and vibrations are left out.", "method": "Plane-wave PAW DFT in VASP 6.6.1, in r²SCAN, HSE06 and PBEsol, all on that one structure, with a cutoff of 450 eV, real-space projectors, Gaussian smearing of 0.05 eV, the Γ point, and the Coulomb kernel cut off across the vacuum. The PAW files are Ga_d, N_GW, Al_GW and Cl_GW. Each energy is the difference of two self-consistent total energies, with and without the hole (ΔSCF). The hole is spherical and has no spin, and the rest of the core is frozen. The runs have no spin. The electron leaves the slab. Our own classical correction turns the thin slab, with a hole in every cell, into a thick solid with one hole. It treats the hole as a charge in a layered dielectric (after Komsa and Pasquarello, Phys. Rev. Lett. 110, 095505, 2013), whose permittivity is the slab's own answer to a field in r²SCAN. With a hole the bands' fillings are held, with few or no empty bands, so VASP's warnings of too few bands and of their order are expected. The energy is minimised until a step gains under 3 meV, or for at most 16 steps (twice, if those still gain over 30), in PBEsol from the ground state's orbitals, and then in each other functional from the last one's. That aims at the state which grows out of the ground state, though where the hole pulls an empty level down, electrons can drift into it. Charges are Bader's, from critic2, and count the hole's own. They're only a rough guide to a shift, since a hole makes its atom's basin swell, and the border between two atoms of one element moves easily. So a species' gain of Bader electrons overstates what the hole draws from the slab, most of all where its atom is bonded to the surface. A bond here is a distance within about 0.4 Å of the sum of two covalent radii.", "scale": "The calculation gives only differences, so each functional is made to match one measured line of each element, which no shift depends on: Al 2p3/2 at 72.7 eV from the Fermi level in aluminium (as given by Preobrajenski et al., 2021), with HSE06 made to match r²SCAN on AlCl3 gas instead; Cl 2p3/2 at 207.39 eV in HCl gas (as given by Beach, 1985); Ga 2p3/2 at 1116.4 eV from the Fermi level in gallium (as given by the X-Ray Data Booklet), with HSE06 made to match r²SCAN on GaMe3 gas instead; N 1s at 405.52 eV in NH3 gas (as given by Jana and Herbert, 2023). ", "known_errors": "Our lab check was on OH, water and small molecules on oxides, half of them on TiO₂. r²SCAN missed 14 measured shifts between two lines of one element in one sample by 0.30 eV on average, or 11% of their mean size (HSE06 by 0.31 eV and PBEsol by 0.29 eV), and by 1.1 at most, and had the right sign in 14 of the 14 of 0.2 eV or more. It missed 4 distances between lines of unlike elements by 0.34 eV on average, or 0.16% (HSE06 by 0.26 eV and PBEsol by 0.53 eV), and by 0.5 at most. That met our own marks. It had no case like this one, with such a species on this sort of substrate, so these values' errors may be larger. The scale of Al and Ga is set in a metallic crystal, and carries over to other materials less well. On such scales r²SCAN's binding energies of gases were off from measurements by -0.1 to +0.1 eV for Sn, -1.2 to -0.3 eV for Ti, -1.1 to -0.3 eV for Cr, +0.3 to +0.4 eV for Fe and +0.2 to +0.9 eV for Co (at most 0.3%), and no other element was tested. A distance between such a line and another element's has that error too, and shifts between like compounds should be surer. On the molecules by which we chose the PAW files, r²SCAN's shifts differed on average from those of all-electron PySCF, whose whole core relaxes, by 0.15 eV for Al (6%; 6 molecules; 0.09 eV in the final-state part alone), 0.09 eV for Cl (3%; 7 molecules; 0.03 eV in the final-state part alone), 0.04 eV for Ga (2%; 4 molecules; 0.29 eV in the final-state part alone) and 0.04 eV for N (1%; 8 molecules; 0.02 eV in the final-state part alone). In tests on a few insulators and semiconductors, a line moved by 0.03 eV on average and 0.16 at most with the holes twice as far apart, at the same coverage (21 holes, in PBEsol); by 0.03 eV on average and 0.10 at most with a thicker slab (9 holes, in PBEsol); by 0.01 eV on average and 0.08 at most with a finer k-mesh (15 holes, in PBEsol); by 0.03 eV on average and 0.13 at most with a cutoff of 600 eV and exact projectors (9 holes, in r²SCAN). Between our thin slabs of one compound, the distance of the substrate's own lines from each other varies by up to about 0.4 eV (0.7 in SrTiO₃). No shift of a surface species from a free molecule was checked against measurements, and such a one also has the error of the face's vacuum level. The lines are for this coverage, and include the field of the species in the other cells. In three PBEsol tests outside metals, a quarter of the coverage moved a line by 0.14 to 0.37 eV, or 14 to 27% of the species' change to the vacuum level. A line also depends on its structure: bonds 0.02 Å shorter moved one molecule's Hf 4f by 0.22 eV.", "substrate": {"about": "Its own lines are of a hole on one atom near the clean slab's middle, which is only 5 Å under its outermost atoms, moved by their initial-state shifts to the mean of that element's atoms there.", "binding_energy_eV": {"Ga 2p3/2": {"r²SCAN": 1121.56, "HSE06": 1121.52, "PBEsol": 1121.49}, "N 1s": {"r²SCAN": 401.79, "HSE06": 401.79, "PBEsol": 402.08}}, "electronic_permittivity_in_the_slab's_middle_in_r²SCAN": 6.0, "change_of_the_vacuum_level_from_the_clean_face's_in_r²SCAN_eV": 0.67}, "lines": [{"line": "Al 2p3/2", "atom": "Al1", "which_is": "Al in AlCl3, bonded to 3 Cl, and to 2 N and Ga of the surface", "atoms_like_it_with_itself": 1, "bond_lengths_ang": {"Cl": [2.15, 2.4, 2.4], "surface N": [2.02, 2.02], "surface Ga": [2.53]}, "height_over_the_clean_face's_outermost_heavy_atom_ang": 1.3, "binding_energy_eV": {"r²SCAN": 80.1, "HSE06": 80.02, "PBEsol": 79.85}, "shifts": [{"from": "free AlCl3's Al bonded to 3 Cl", "eV": {"r²SCAN": -2.54, "HSE06": -2.62, "PBEsol": -2.55}, "initial-state_part_in_r²SCAN_eV": -0.66, "final-state_part_in_r²SCAN_eV": -1.88}], "in_r²SCAN": {"bader_charge_without_and_with_the_hole_e": [2.41, 2.47], "species'_gain_of_bader_electrons_with_the_hole": 0.46, "correction_for_the_hole's_images_already_included_eV": 3.34}}, {"line": "Cl 2p3/2", "atom": "Cl2", "which_is": "Cl in AlCl3, bonded to Al, and to Ga of the surface", "atoms_like_it_with_itself": 2, "bond_lengths_ang": {"Al": [2.4], "surface Ga": [2.37]}, "height_over_the_clean_face's_outermost_heavy_atom_ang": 2.1, "binding_energy_eV": {"r²SCAN": 204.03, "HSE06": 203.96, "PBEsol": 204.05}, "shifts": [{"from": "free AlCl3's Cl bonded to Al", "eV": {"r²SCAN": -2.4, "HSE06": -2.47, "PBEsol": -2.39}, "initial-state_part_in_r²SCAN_eV": -0.42, "final-state_part_in_r²SCAN_eV": -1.98}], "in_r²SCAN": {"bader_charge_without_and_with_the_hole_e": [-0.71, 0.0], "species'_gain_of_bader_electrons_with_the_hole": 0.25, "correction_for_the_hole's_images_already_included_eV": 3.42}}, {"line": "Cl 2p3/2", "atom": "Cl3", "which_is": "Cl in AlCl3, bonded to Al", "atoms_like_it_with_itself": 1, "bond_lengths_ang": {"Al": [2.15]}, "height_over_the_clean_face's_outermost_heavy_atom_ang": 2.6, "binding_energy_eV": {"r²SCAN": 204.09, "HSE06": 204.04, "PBEsol": 204.1}, "shifts": [{"from": "free AlCl3's Cl bonded to Al", "eV": {"r²SCAN": -2.34, "HSE06": -2.39, "PBEsol": -2.35}, "initial-state_part_in_r²SCAN_eV": -0.67, "final-state_part_in_r²SCAN_eV": -1.67}], "in_r²SCAN": {"bader_charge_without_and_with_the_hole_e": [-0.8, 0.0], "species'_gain_of_bader_electrons_with_the_hole": 0.19, "correction_for_the_hole's_images_already_included_eV": 3.55}}, {"line": "Ga 2p3/2", "atom": "Ga4", "which_is": "surface Ga bonded to 4 N, and to Al of the species", "atoms_like_it_with_itself": 1, "bond_lengths_ang": {"N": [1.86, 1.92, 1.95, 1.95], "species Al": [2.53]}, "height_over_the_clean_face's_outermost_heavy_atom_ang": -1.2, "binding_energy_eV": {"r²SCAN": 1121.78, "HSE06": 1121.74, "PBEsol": 1121.69}, "shifts": [{"from": "the substrate's own line", "eV": {"r²SCAN": 0.22, "HSE06": 0.22, "PBEsol": 0.2}, "initial-state_part_in_r²SCAN_eV": 0.28, "final-state_part_in_r²SCAN_eV": -0.06}], "in_r²SCAN": {"bader_charge_without_and_with_the_hole_e": [1.54, 1.86], "correction_for_the_hole's_images_already_included_eV": 3.08}}, {"line": "N 1s", "atom": "N5", "which_is": "surface N bonded to 3 Ga, and to Al of the species", "atoms_like_it_with_itself": 2, "bond_lengths_ang": {"Ga": [1.87, 1.95, 1.98], "species Al": [2.02]}, "height_over_the_clean_face's_outermost_heavy_atom_ang": 0.0, "binding_energy_eV": {"r²SCAN": 401.79, "HSE06": 401.82, "PBEsol": 402.06}, "shifts": [{"from": "the substrate's own line", "eV": {"r²SCAN": 0.0, "HSE06": 0.04, "PBEsol": -0.02}, "initial-state_part_in_r²SCAN_eV": -0.14, "final-state_part_in_r²SCAN_eV": 0.14}], "in_r²SCAN": {"bader_charge_without_and_with_the_hole_e": [-1.72, -1.41], "correction_for_the_hole's_images_already_included_eV": 3.14}}, {"line": "Ga 2p3/2", "atom": "Ga6", "which_is": "surface Ga bonded to 3 N, and to Cl of the species", "atoms_like_it_with_itself": 2, "bond_lengths_ang": {"N": [1.84, 1.95, 1.96], "species Cl": [2.37]}, "height_over_the_clean_face's_outermost_heavy_atom_ang": 0.0, "binding_energy_eV": {"r²SCAN": 1121.87, "HSE06": 1121.85, "PBEsol": 1121.78}, "shifts": [{"from": "the substrate's own line", "eV": {"r²SCAN": 0.31, "HSE06": 0.34, "PBEsol": 0.28}, "initial-state_part_in_r²SCAN_eV": 0.17, "final-state_part_in_r²SCAN_eV": 0.14}], "in_r²SCAN": {"bader_charge_without_and_with_the_hole_e": [1.59, 1.89], "correction_for_the_hole's_images_already_included_eV": 3.15}}], "agreement_of_the_functionals": {"shifts_whose_sign_they_agree_on": 5, "shifts_whose_sign_they_disagree_on": 0, "other_shifts_within_0.1_eV_of_zero_in_one_or_more": 1, "their_mean_span": "0.06 eV, or 4% of the shifts' mean size"}, "clean_face's_top_atoms'_binding_energies_in_r²SCAN_eV": ["N bonded to 3 Ga, 0.0 Å deep: 400.98", "Ga bonded to 3 N, 0.3 Å deep: 1122.21", "Ga bonded to 4 N, 0.8 Å deep: 1121.22", "N bonded to 4 Ga, 0.9 Å deep: 402.21"], "structure": {"about": "In Å, with z along the outward normal. The atoms with lines are numbered, and the rest of the species and the slab's nearest atoms follow.", "cell_ang": [[10.845, 0.0, 0.0], [-4.937, 9.095, 0.0], [0.0, 0.0, 22.0]], "atoms": ["Al1 0.00 0.00 0.00", "Cl2 -2.18 0.72 0.71", "Cl3 0.82 -1.51 1.29", "Ga4 -0.08 0.15 -2.52", "N5 1.48 0.25 -1.35", "Ga6 0.05 3.23 -1.37", "Cl 0.58 2.22 0.71", "N -0.82 4.85 -1.35", "N 0.26 -0.49 -4.24", "Ga 2.48 -1.31 -1.58", "N -0.99 1.82 -2.26", "N 1.80 3.33 -2.22", "N -1.01 -1.10 -1.35", "Ga 2.69 1.63 -2.10", "Ga -2.73 1.72 -1.37", "Ga -1.49 -0.65 -5.02", "Ga 1.36 0.90 -5.02", "Ga -2.50 4.60 -2.14", "Ga 0.27 6.15 -2.12", "Ga -1.32 2.44 -4.10", "Ga -0.25 -2.79 -1.58", "Ga 1.19 -2.20 -4.17", "N 1.50 -2.76 -2.27", "Ga 1.47 3.91 -4.09", "Ga -2.83 -1.37 -2.10", "N 3.00 1.06 -4.03", "Ga 2.81 4.79 -1.58", "N 4.25 -1.22 -2.20", "N 4.40 1.81 -1.34", "N -3.77 0.31 -2.22", "N -2.39 1.08 -5.00"]}, "run_times": ["the ground state of a slab in VASP, in PBEsol and then r²SCAN and then HSE06, with its answer to a field (100 atoms): 1,275 s on 16 vCPUs (AMD EPYC).", "a core hole of a slab in VASP, in PBEsol and then r²SCAN and then HSE06, 6 runs (100 atoms): 1,045 to 2,370 s each on 16 vCPUs (AMD EPYC, Intel Xeon)."]}